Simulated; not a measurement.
{"film": "amorphous Ga₂O₃", "defect": "one F in place of an O", "series": "F atoms in place of O in amorphous Ga₂O₃, from site to site", "method": "Plane-wave PAW DFT in our DFT code, at the one k-point (¼, ¼, ¼) and at the film's own fixed lattice. r²SCAN found the structures, with the middle of a smooth cutoff at 330 eV in the searches and then at 540 eV. HSE06, DD-PBE0 and HISS are single points at those structures, at 510 eV. DD-PBE0 has 1/ε∞ = 0.307 of exact exchange, by the film's calculated ε∞, and HISS is a double range-separated hybrid. An even number of electrons was relaxed without spin, and then tested for a lower magnetic state in r²SCAN, but not in the hybrids. \"HSE06, relaxed\" is no single point, but has each structure converged again in HSE06. At each charge DFT relaxed starting structures about the site. Where a first round of those gave a form of the wanted sort, with an even number of electrons, a learned potential proposed more. The lowest form of that sort was taken, which needn't be the lowest in the cell. Where hops were searched, it then settled, step by step, into any lower minimum that it reaches with its charge kept, either over less than 0.2 eV or, if that minimum is no hop away, by a way no higher than its lowest hop. The film wasn't annealed about it. At +1 it's the ion F⁻ at the chosen O's site, or within 2.5 Å of it. At −1, r²SCAN searched for a form that traps two further electrons on metals, of which one lies within 4.2 Å of that site or of the ion. Where there is none, or the level (+1/−1) lies over the conduction edge, it's a shallow donor as far as this search shows, and any such trap is at most metastable. Its starts had the ion at or beside its site, so that form and level are for an ion that has had no time to diffuse away. Parting into a neutral vacancy and a distant ion is often lower, and is estimated apart, where both were calculated. That adds the vacancy's formation energy to that of the added ion that is its cell's lowest in r²SCAN, with no interaction or barrier. Charge 0 wasn't searched, since all three traps of one electron that we tested gave it to the band in a larger cell. A formation energy has the Fermi level at the same method's conduction edge, counts F from ½F₂ and O from ½O₂ at rest, and has Kumagai and Oba's correction for a charge's images. A level (q/q′) is the Fermi level at which those charges' lowest forms tie. Unless they say otherwise, levels are counted from the same method's conduction edge in the perfect cell, with its atoms at rest, so a positive one is in the band. The valence edge is that cell's highest filled level, and a level under it means that the holes would rather be in the band. Two charges' forms may lie at different places, and what is calculated from both then includes the energy of that move. The edges are from a 2×2×2 mesh through Γ. Electrons that spread over more than a quarter of the atoms are the band's, and give no value. Atoms' charges and spins, lengths and harmonic wavenumbers are r²SCAN's, the last with all but the defect's own atoms held. A free energy adds the ideal gases, those atoms' modes and an O₂'s spin states, less the chosen O's three modes for each O of the film that those atoms include or replace, and no other change in the film's vibrations or edges. To see whether the glass itself had relaxed, each of r²SCAN's forms was undone and relaxed, which can miss a gain. A form one hop away wasn't, and may include one. It's the end of a hop that was recorded, and others may end lower. In, Ga and Zn count as bonded to O, F or N within 2.65, 2.35 and 2.5 Å, and to Cl within 0.35 more. Two anions are bonded within 2.1 Å, or 2.3 with Cl. A metal's count of O leaves out an added O₂. Its bond to O is broken or made if it passes that length by 0.15 Å on both sides. Coordinates are in Å from the middle of the defect's anions, or from the O that has most of a lone hole, as are a form's distances to the chosen site and to other forms. The film's change leaves out any atom that is added or taken out, with its bonds.", "film's_making": "The film is modelled by 8 cubic, periodic and stoichiometric cells of 180 atoms, with no surface and no hydrogen of their own. A learned potential cooled each from a melt, at 10 K/ps from 1,900 to 700 K, at no pressure. r²SCAN relaxed the cells to zero pressure, though a cube keeps a shear stress of about 1 GPa, and aged them: it put a vacancy (neutral, and +2) or a proton at each O, or a hydride beside each metal atom, relaxed, undid that and relaxed again, and kept any form that was over 0.04 eV lower with no O–O or metal–metal bond. A wider search can still find lower ones. A sputtered or ALD film isn't made so, and its structure may differ.", "known_errors": "At 30 sites of ten such defects in three compositions, r²SCAN's search was repeated with up to twice the starts and other random shakes. Of their 55 forms, 51 kept their energy within 0.05 eV. The other four differed by 0.3 to 0.5 eV (20 to 35% of r²SCAN's mean gap), two each way, so a search can miss a lower form. The two that fell were among the five traps beside F or Cl, so the level (+1/−1) may well be too high, there by 0.15 eV. In cells four times as large, relaxed again in r²SCAN at the lower cutoff and with no new search, 55 formation energies moved by 0.13 eV, and 39 levels by 0.12 (root mean squares; both about 9% of that gap). Those of charged added O, of two holes and of two trapped electrons moved by up to 0.5. At the same structures, 16 r²SCAN levels differed in VASP by 0.04 eV, and 47 formation energies by 0.08 (root mean squares; 3 and 6% of that gap). From each method's conduction edge, 27 two-electron levels of added O, and of N, F or Cl in an O's place, lay on average 0.60 eV higher in r²SCAN than in the RPA with G₀W₀'s edge, and 0.42 higher in HSE06 (20 and 14% of G₀W₀'s gap). DD-PBE0's and HISS's differed from the RPA's by 2 and 4% of it (root mean squares).", "lab_check": "No energy or level of this defect in an amorphous film was compared with a measurement, so those and their trends with composition are unchecked. In crystals, the enthalpies of making ZnF₂ and GaF₃ from their metals' oxides and F₂, with O₂ given off, were compared with measured ones, at 298 K and with r²SCAN's harmonic modes. HSE06's were 2.5% off (0.05 eV for each F; a root mean square), within our bar of 0.2 eV, r²SCAN's and DD-PBE0's 3%, and HISS's 6%. In crystalline In₂O₃ and ZnO, r²SCAN's search found no form that traps further electrons. That agrees with measured films of In₂O₃ and (Mg,Zn)O, in which F is a shallow donor, though most of their F gives no carrier. HSE06's gap of amorphous InGaZnO₄ is 21% under measured ones, and DD-PBE0's and HISS's are 8 to 9% over.", "cell": {"atoms": "Ga72 O108", "side_Å": 12.95, "film's_density_g/cm³": 5.26}, "site": "cell 1, site 108 (Ga3), an O that was chosen at random, apart from its cell's others", "that_O_in_the_perfect_film": {"its_metals_(and_how_many_O_each_has)": "Ga at 1.81 Å (5 O), Ga at 1.89 Å (5 O), Ga at 1.90 Å (4 O)", "Bader_charge_e": -1.32, "electron's_potential_energy_over_the_mean_at_O_eV": -0.1, "atoms_within_3.5_Å_of_it_xyz": "O 0.00 0.00 0.00; Ga 0.19 -0.83 1.60; Ga -1.57 0.21 -1.03; Ga 1.12 0.94 -1.22; O -0.42 1.12 -2.23; O 1.93 0.60 1.67; O -1.77 -1.32 1.77; O -2.68 0.88 0.37; O 1.10 2.61 -0.41; O -1.87 -1.64 -1.51; O 1.99 -0.33 -2.20; O 0.86 -2.75 -1.10; Ga 1.51 2.38 1.37; O 0.95 -2.56 1.66; O -0.10 -0.13 3.31; Ga -2.70 0.25 2.13"}, "cell's_gap_eV": {"r²SCAN": 2.5, "HSE06": 3.66, "DD-PBE0": 4.97, "HISS": 4.72, "HSE06, relaxed": 3.69}, "calculated_static_permittivity_in_the_correction": 11.1, "charges": [{"charge": "+1", "starting_structures": "23", "it_is": "a fluoride ion", "its_anions": [{"atom": "F", "its_metals_(and_how_many_O_each_has)": "Ga at 1.88 Å (4 O), Ga at 1.96 Å (4 O)", "Bader_charge_e": -0.78}], "from_the_chosen_site_Å": 0.06, "film's_change": {"furthest_move": "Ga by 0.65 Å", "move_over_0.5_Å": "1 Ga", "bonds_made": "1 Ga–O"}, "atoms_within_3.5_Å_xyz": "F 0.00 0.00 0.00; Ga 0.26 -0.79 1.69; Ga -1.57 0.32 -1.14; O 1.84 0.59 1.66; O -0.38 1.22 -2.24; Ga 1.37 1.39 -1.71; O -1.71 -1.24 1.72; O -2.60 0.95 0.31; O -1.81 -1.53 -1.55; O 1.06 2.69 -0.44; O 0.88 -2.63 -1.12; O 2.02 -0.20 -2.34; Ga 1.48 2.39 1.32; O 0.98 -2.51 1.64; O -0.13 -0.09 3.35; Ga -2.67 0.31 2.10; Ga -0.91 -3.14 -1.23", "its_own_atoms'_wavenumbers_cm⁻¹": [495, 309, 176], "formation_energy_eV": {"r²SCAN": 0.05, "HSE06": 0.38, "DD-PBE0": 0.94, "HISS": 0.88, "HSE06, relaxed": 0.41}, "of_which_the_images'_correction_in_r²SCAN_eV": 0.13, "to_add_for_a_free_energy_eV": {"against": "1 bar of F₂ and 0.2 bar of O₂", "100 °C": -0.07, "250 °C": -0.09, "400 °C": -0.12}}, {"charge": "−1", "starting_structures": "46, of which 18 shared their charge with a band, or had no bond to hold it", "it_is": "a fluoride ion, with two electrons trapped near it", "its_anions": [{"atom": "F", "its_metals_(and_how_many_O_each_has)": "Ga at 1.80 Å (4 O)", "Bader_charge_e": -0.78}], "trapped_electrons": {"of_the_highest_filled_level": "Ga with 3 O has 19% (and gains 0.65 e), Ga with 3 O has 19% (and gains 0.61 e)", "closest_of_those_metals": "Ga–Ga at 2.45 Å, against 3.34 in the perfect film"}, "from_the_chosen_site_Å": 2.37, "film's_change": {"furthest_move": "Ga by 0.84 Å", "move_over_0.5_Å": "3 Ga and 2 O", "bonds_broken": "3 Ga–O", "bonds_made": "3 Ga–O"}, "atoms_within_3.5_Å_xyz": "F 0.00 0.00 0.00; Ga -0.86 0.95 -1.26; O -0.51 0.49 2.38; O -0.57 -0.63 -2.39; O 2.70 -0.34 -0.26; O -1.24 2.47 -0.03; Ga -1.91 -0.83 1.91; Ga -0.84 2.21 1.73; O 1.63 2.46 -0.39; O -2.69 0.75 -1.47; Ga 1.22 0.18 2.96; Ga 2.64 -1.76 0.98; O 1.53 -1.55 2.53; O 1.33 -3.07 0.42; Ga -3.37 -0.28 0.01; O -0.11 2.37 -2.41; O -1.46 -2.99 -0.64; Ga -0.64 -2.47 -2.25; Ga 3.19 1.36 0.45", "its_own_atoms'_wavenumbers_cm⁻¹": [528, 262, 135], "trapped_electrons'_Kohn–Sham_level_from_the_conduction_edge_eV": {"r²SCAN": -1.97, "HSE06": -2.78, "DD-PBE0": -3.95, "HISS": -3.52, "HSE06, relaxed": -2.79}, "formation_energy_eV": {"r²SCAN": 0.18, "HSE06": -0.03, "DD-PBE0": -0.51, "HISS": -0.21, "HSE06, relaxed": -0.06}, "of_which_the_images'_correction_in_r²SCAN_eV": 0.07, "to_add_for_a_free_energy_eV": {"against": "1 bar of F₂ and 0.2 bar of O₂", "100 °C": -0.08}}], "between_the_charges'_forms_in_r²SCAN_Å": {"+1 and −1": 2.4}, "levels_from_the_conduction_edge_eV": {"(+1/−1)": {"r²SCAN": 0.06, "HSE06": -0.21, "DD-PBE0": -0.72, "HISS": -0.55, "HSE06, relaxed": -0.23}}, "stablest_of_these_charges_at_the_conduction_edge,_before_any_hop": {"r²SCAN": "+1", "HSE06": "−1", "DD-PBE0": "−1", "HISS": "−1", "HSE06, relaxed": "−1"}, "those_methods_agree_on_it": false, "formation_energy_of_this_site's_bare_vacancy,_before_any_settling_elsewhere,_by_charge_eV": {"+2": {"r²SCAN": 6.23, "HSE06": 6.64, "DD-PBE0": 7.87, "HISS": 7.94, "HSE06, relaxed": 6.68}, "0": {"r²SCAN": 3.72, "HSE06": 3.59, "DD-PBE0": 3.74, "HISS": 4.07, "HSE06, relaxed": 3.58}}, "energy_of_filling_it_from_½F₂,_with_electrons_at_the_conduction_edge_eV": {"from charge 0 to +1": {"r²SCAN": -3.67, "HSE06": -3.21, "DD-PBE0": -2.8, "HISS": -3.2, "HSE06, relaxed": -3.18}, "from charge +2 to +1": {"r²SCAN": -6.17, "HSE06": -6.26, "DD-PBE0": -6.93, "HISS": -7.06, "HSE06, relaxed": -6.27}}, "if_it_parts_into_that_vacancy_and_a_distant_ion": {"added_ions_compared_in_this_cell": 2, "formation_energy_of_the_lowest_at_−1_eV": {"r²SCAN": -3.48, "HSE06": -3.47, "DD-PBE0": -4.07, "HISS": -4.07, "HSE06, relaxed": -3.49}, "its_sum_with_the_neutral_vacancy's_eV": {"r²SCAN": 0.25, "HSE06": 0.12, "DD-PBE0": -0.33, "HISS": 0.0, "HSE06, relaxed": 0.09}, "that_sum_over_the_searched_form_at_−1_eV": {"r²SCAN": 0.07, "HSE06": 0.15, "DD-PBE0": 0.18, "HISS": 0.22, "HSE06, relaxed": 0.15}, "level_(+1/−1)_with_that_sum,_from_the_conduction_edge_eV": {"r²SCAN": 0.1, "HSE06": -0.13, "DD-PBE0": -0.63, "HISS": -0.44, "HSE06, relaxed": -0.16}}, "notes": ["At charge −1 the ion lies 2.4 Å from its site, so that form may be better seen as an added ion near a neutral vacancy.", "In r²SCAN it's a shallow donor here, unless the ion can leave its site behind, and this form at −1 is at most metastable."], "note_on_the_runs": "A run of rough relaxations has up to four, with the time of all and the steps of the longest.", "run_times": ["rough r²SCAN relaxations of a search, in our DFT code, 29 runs (180 atoms): 95 to 2,744 s each on 4 vCPUs (AMD EPYC, Intel Xeon).", "relaxations with a learned potential, and not DFT (180 atoms): 7 s on one shared H100.", "r²SCAN relaxation and single point, in our DFT code, 2 runs (180 atoms): 276 to 294 s each on 8 vCPUs (Intel Xeon).", "single points in HSE06, DD-PBE0, HISS, with the search for lower states, in our DFT code, 2 runs (180 atoms): 59 to 79 s each on one H100.", "HSE06 relaxation and single point, in our DFT code, 2 runs (180 atoms): 27 to 30 s each on one H100.", "r²SCAN force constants by finite differences, in our DFT code, 2 runs (180 atoms): 180 to 206 s each on 8 vCPUs (AMD EPYC).", "the molecule F₂ in each method, with its modes, in our DFT code (2 atoms): 117 s on 8 vCPUs (AMD EPYC).", "the molecule O₂ in each method, in our DFT code (2 atoms): 46 s on one H200.", "r²SCAN force constants by finite differences, in our DFT code (180 atoms): 10 s on one H200.", "rough r²SCAN relaxations of a search, in our DFT code (180 atoms): 8 s on one H200.", "r²SCAN relaxation and single point, in our DFT code (180 atoms): 22 s on one H200.", "single points in HSE06, DD-PBE0, HISS, with the search for lower states, in our DFT code (180 atoms): 41 s on one H200.", "HSE06 relaxation and single point, in our DFT code (180 atoms): 21 s on one H200.", "single points in r²SCAN, HSE06, DD-PBE0, HISS, with the search for lower states, in our DFT code (180 atoms): 126 s on one H200.", "single points in HSE06, with the search for lower states, in our DFT code (180 atoms): 99 s on one H200."]}